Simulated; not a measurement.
{"material": "Pmmn Cu₃Sn(001) on P4/mbm V₃B₂(201)", "family": "joints between two conductors", "design": {"substrate": "V3B2", "film": "Cu3Sn", "fit": 1}, "method": "One abrupt interface between two stoichiometric slabs in vacuum, at 0 K, with the film strained to the substrate. Indices are on the axes of each space group's standard setting. Each crystal was relaxed beforehand in r²SCAN+rVV10 in VASP. The learned potential PET-MAD ranked its faces and endings, and with D3 chose the arrangement, and but for magnetic metals and some other magnets set the film's thinning and inner displacements and each slab's far face, which DFT holds as they are. r²SCAN+rVV10 in our DFT code (PAW, 480 eV, dipole correction) relaxed up to 6 Å on each side of the interface, and the same atoms of each slab alone, for up to three pairs of endings. The values are those of the pair with the highest work of separation less the cost of its two cuts, which is the potential's less what the bare slabs gain in DFT.", "check_against_measurements": {"summary": "The works were compared with published values for 30 pairs. The 6 pairs of solid elements, whose values rest on estimated surface energies, were 0.27 J/m² off (root mean square), but the 24 of a metal on a carbide, nitride or boride, mostly measured as liquid drops and then raised by 28% (the median by which the solid metals' calculated surface energies exceed their liquids' measured surface tensions), were 1.3 J/m² too high on average, and their differences hardly beat predicting none (1.15 against 1.26 J/m²). The work functions of 41 faces, nearly all of elements, were 0.31 eV off, and 0.11 eV too low on average. Works between other compounds, and the distance, are unchecked. About a fifth of the library was added after this comparison: most of its magnets, ordered alloys and semimetals, every crystal of over 24 atoms, and those with Pr, Nd or a noble gas.", "properties": {"work of separation": {"bar": "missed, with an error in a change of 1.18 J/m², against a bar of 0.45 and 1.44 for predicting no change", "least_change_taken_as_resolved": "1.45 J/m²"}, "contact potential": {"bar": "missed, with an error in a change of 0.41 eV, against a bar of 0.30 and 0.82 for predicting no change", "least_change_taken_as_resolved": "0.45 eV"}}}, "warnings": ["Nothing tests how far the two crystals would react in time, or whether this interface could be grown. Other faces, endings or oxygen contents can give very different values."], "substrate": {"formula": "V3B2", "space_group": "P4/mbm", "lattice_lengths_A": [5.698, 5.698, 3.003], "face": "(201)", "cells_in_the_ending": 1, "outer_planes_before_relaxing": "V₂B₂, V₄ at 0.6 Å, B₂ at 0.9 Å, V₂B₂ at 2.1 Å", "on_the_relaxed_bare_face": "each element's outermost atom lies at a depth of 0.0 Å for B and 0.2 Å for V", "bare_work_function_eV": 4.6}, "film": {"formula": "Cu3Sn", "space_group": "Pmmn", "lattice_lengths_A": [4.282, 5.459, 4.757], "face": "(001)", "cells_in_the_ending": 1, "outer_planes_before_relaxing": "CuSn, Cu₂ at 0.9 Å, Cu₂ at 2.4 Å", "on_the_relaxed_bare_face": "each element's outermost atom lies at a depth of 0.0 Å for Sn and 0.6 Å for Cu", "note": "The lattice lengths are the unstrained crystal's, and the bare levels the strained film's.", "bare_work_function_eV": 4.59}, "fit": "2 cells of Cu₃Sn(001) on 1 of V₃B₂(201), with [010] along [010], in 47.2 Å² and 108 atoms; the film is strained by +4.4% and −3.3% in the plane and −0.4% along its normal", "values": {"work_of_separation_J_per_m2": 3.23, "shortest_distance_across_A": 2.15, "contact_potential_eV": -0.01}, "standard_errors": {}, "definitions": {"work_of_separation_J_per_m2": "The energy to part the interface into two relaxed slabs, with the film still strained.", "shortest_distance_across_A": "The shortest distance between an atom of the substrate and one of the film.", "contact_potential_eV": "The film's work function less the substrate's, on the bare faces that join."}, "search": ["the learned potential PET-MAD, with D3's dispersion, relaxed 32 placings, and has a work of separation of 3.64 J/m² for this one", "V₃B₂ ends, before relaxing and in one cell of its face, in V₂B₂, V₄ at 0.6 Å, B₂ at 0.9 Å, V₂B₂ at 2.1 Å", "Cu₃Sn ends, before relaxing and in one cell of its face, in CuSn, Cu₂ at 0.9 Å, Cu₂ at 2.4 Å"], "other_endings": [], "bonding": "shortest distance across 2.15 Å (Cu–B, the film's atom first); contacts within 1.17 times their covalent radii and 0.7 Å of both atoms' shortest: Cu–B 8.5 per nm² at 2.15–2.29 Å, Sn–B 8.5 per nm² at 2.47–2.57 Å, Cu–V 25.4 per nm² at 2.57–2.95 Å, Sn–V 12.7 per nm² at 2.60–3.15 Å", "structure": {"cell_A": [[5.698, 0.0, 0.0], [0.0, 8.278, 0.0], [0.0, 0.0, 38.4]], "symbols": "B B V V V V V V B B B B V V V V V V B B B B V V V V V V B B B B V V V V V V B B B B V V V V V V B B B B V V V V V V B B Sn Cu Cu Cu Cu Cu Cu Sn Sn Cu Cu Cu Cu Cu Cu Sn Sn Cu Cu Cu Cu Cu Cu Sn Sn Cu Cu Cu Cu Cu Cu Sn Sn Cu Cu Cu Cu Cu Cu Sn Sn Cu Cu Cu Cu Cu Cu Sn", "substrate_atoms": 60, "positions_from_the_learned_potential_A": [[0.67, 6.33, 6.67], [2.18, 2.19, 6.67], [1.76, 4.43, 6.87], [1.09, 0.29, 6.87], [0.04, 2.61, 7.02], [2.8, 6.75, 7.02], [3.81, 0.86, 7.42], [4.74, 5.0, 7.42], [5.06, 7.21, 7.37], [3.49, 3.07, 7.37], [0.62, 4.13, 8.67], [2.23, 8.27, 8.67], [1.84, 2.25, 8.87], [1.01, 6.38, 8.87], [5.7, 0.45, 9.08], [2.85, 4.59, 9.08], [3.87, 6.92, 9.39], [4.67, 2.78, 9.39], [5.06, 5.01, 9.58], [3.48, 0.88, 9.58], [0.63, 1.96, 10.72], [2.22, 6.1, 10.72], [1.83, 0.05, 10.89], [1.02, 4.19, 10.89], [5.7, 6.54, 11.18], [2.85, 2.4, 11.18], [3.87, 4.75, 11.47], [4.68, 0.61, 11.47], [5.07, 2.83, 11.63], [3.48, 6.97, 11.63], [0.63, 8.06, 12.78], [2.22, 3.92, 12.78], [1.83, 6.15, 12.94], [1.01, 2.01, 12.94], [0.0, 4.35, 13.23], [2.85, 0.22, 13.23], [3.86, 2.56, 13.52], [4.69, 6.7, 13.52], [5.06, 0.65, 13.68], [3.48, 4.79, 13.68], [0.65, 5.88, 14.85], [2.21, 1.74, 14.85], [1.84, 3.97, 15.01], [1.01, 8.1, 15.01], [5.7, 2.16, 15.31], [2.85, 6.3, 15.31], [3.86, 0.38, 15.57], [4.69, 4.52, 15.57], [5.07, 6.75, 15.75], [3.47, 2.61, 15.75], [0.64, 3.69, 16.87], [2.22, 7.83, 16.87], [1.85, 1.76, 17.06], [1.0, 5.9, 17.06], [5.64, 8.27, 17.37], [2.91, 4.13, 17.37], [3.88, 6.45, 17.54], [4.67, 2.31, 17.54], [5.04, 4.57, 17.74], [3.51, 0.44, 17.74], [4.27, 1.48, 31.73], [1.43, 1.47, 31.27], [2.82, 7.68, 30.82], [0.03, 7.68, 30.83], [2.94, 1.47, 29.29], [5.61, 1.47, 29.3], [4.27, 7.68, 28.7], [1.42, 7.68, 28.48], [4.27, 1.48, 26.94], [1.43, 1.47, 26.76], [2.82, 7.68, 26.09], [0.04, 7.68, 26.09], [2.88, 1.47, 24.6], [5.67, 1.48, 24.6], [4.26, 7.68, 23.94], [1.41, 7.69, 23.85], [4.24, 1.46, 22.15], [1.47, 1.47, 22.1], [2.78, 7.64, 21.61], [0.1, 7.7, 21.52], [3.01, 1.82, 19.55], [0.07, 1.53, 19.92], [4.24, 7.99, 19.61], [1.65, 7.83, 19.28], [4.27, 5.62, 31.73], [1.43, 5.61, 31.27], [2.82, 3.54, 30.82], [0.03, 3.54, 30.83], [2.94, 5.61, 29.29], [5.61, 5.61, 29.3], [4.27, 3.54, 28.7], [1.42, 3.54, 28.48], [4.27, 5.61, 26.94], [1.43, 5.61, 26.76], [2.82, 3.55, 26.09], [0.04, 3.54, 26.09], [2.88, 5.61, 24.6], [5.67, 5.61, 24.6], [4.29, 3.54, 23.94], [1.45, 3.55, 23.85], [4.31, 5.6, 22.15], [1.38, 5.61, 22.1], [2.75, 3.56, 21.51], [0.07, 3.5, 21.61], [2.79, 5.67, 19.93], [5.53, 5.96, 19.56], [4.31, 3.84, 19.61], [1.2, 3.69, 19.28]], "relaxed_positions_A": [[0.67, 6.33, 6.67], [2.18, 2.19, 6.67], [1.76, 4.43, 6.87], [1.09, 0.29, 6.87], [0.04, 2.61, 7.02], [2.8, 6.75, 7.02], [3.81, 0.86, 7.42], [4.74, 5.0, 7.42], [5.06, 7.21, 7.37], [3.49, 3.07, 7.37], [0.62, 4.13, 8.67], [2.23, 8.27, 8.67], [1.84, 2.25, 8.87], [1.01, 6.38, 8.87], [5.7, 0.45, 9.08], [2.85, 4.59, 9.08], [3.87, 6.92, 9.39], [4.67, 2.78, 9.39], [5.06, 5.01, 9.58], [3.48, 0.88, 9.58], [0.63, 1.96, 10.72], [2.22, 6.1, 10.72], [1.83, 0.05, 10.89], [1.02, 4.19, 10.89], [5.7, 6.54, 11.18], [2.85, 2.4, 11.18], [3.87, 4.75, 11.47], [4.68, 0.61, 11.47], [5.07, 2.83, 11.63], [3.48, 6.97, 11.63], [0.63, 8.06, 12.79], [2.22, 3.92, 12.79], [1.84, 6.15, 12.95], [1.01, 2.01, 12.95], [0.0, 4.36, 13.24], [2.85, 0.22, 13.24], [3.86, 2.57, 13.53], [4.68, 6.71, 13.53], [5.06, 0.65, 13.7], [3.49, 4.79, 13.7], [0.64, 5.88, 14.85], [2.21, 1.74, 14.85], [1.84, 3.97, 15.02], [1.01, 8.11, 15.02], [5.7, 2.17, 15.32], [2.85, 6.3, 15.32], [3.85, 0.38, 15.59], [4.7, 4.52, 15.59], [5.08, 6.76, 15.75], [3.47, 2.62, 15.75], [0.64, 3.7, 16.91], [2.21, 7.83, 16.91], [1.85, 1.78, 17.05], [1.0, 5.91, 17.05], [5.63, 8.28, 17.4], [2.92, 4.14, 17.4], [3.89, 6.47, 17.56], [4.66, 2.33, 17.56], [5.05, 4.59, 17.78], [3.49, 0.45, 17.78], [4.27, 1.46, 31.84], [1.43, 1.45, 31.37], [2.82, 7.66, 30.93], [0.03, 7.66, 30.93], [2.94, 1.45, 29.4], [5.61, 1.46, 29.4], [4.27, 7.66, 28.8], [1.42, 7.66, 28.58], [4.27, 1.46, 27.04], [1.43, 1.46, 26.86], [2.82, 7.67, 26.19], [0.04, 7.66, 26.19], [2.88, 1.46, 24.7], [5.66, 1.46, 24.7], [4.26, 7.66, 24.04], [1.41, 7.67, 23.9], [4.25, 1.44, 22.23], [1.46, 1.46, 22.13], [2.79, 7.63, 21.64], [0.08, 7.68, 21.55], [3.02, 1.79, 19.58], [0.03, 1.52, 19.93], [4.23, 7.95, 19.64], [1.64, 7.81, 19.31], [4.27, 5.6, 31.84], [1.43, 5.59, 31.37], [2.82, 3.52, 30.93], [0.03, 3.52, 30.93], [2.94, 5.59, 29.4], [5.61, 5.59, 29.4], [4.27, 3.52, 28.8], [1.42, 3.52, 28.58], [4.27, 5.6, 27.04], [1.43, 5.59, 26.86], [2.82, 3.53, 26.19], [0.04, 3.52, 26.19], [2.88, 5.59, 24.7], [5.66, 5.6, 24.7], [4.29, 3.53, 24.05], [1.44, 3.53, 23.9], [4.3, 5.58, 22.23], [1.39, 5.6, 22.13], [2.77, 3.54, 21.55], [0.07, 3.49, 21.65], [2.82, 5.66, 19.93], [5.52, 5.93, 19.58], [4.32, 3.81, 19.64], [1.21, 3.67, 19.31]], "largest_force_eV_per_A": 0.017}, "run_times": ["structure search with the learned potential PET-MAD and D3 (108 atoms): 188 s on 16 vCPUs (AMD EPYC).", "r²SCAN+rVV10 relaxation of a slab in our DFT code, 3 runs (48 to 108 atoms): 51 to 743 s each on 16 vCPUs (AMD EPYC, Intel Xeon).", "r²SCAN+rVV10 single point of a slab in our DFT code, 3 runs (48 to 108 atoms): 45 to 316 s each on 16 vCPUs (AMD EPYC, Intel Xeon)."]}